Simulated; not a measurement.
{"formula": "Ca2Pd3PtGe4", "space_group": "P-4m2", "property": "plasma frequency and Fermi velocity", "method": {"name": "r²SCAN", "program": "The DFT code and BoltzTraP2 26.3.1", "known_error": "In our tests on 28 metals, its plasma frequencies missed the measured ones by 13% in the median and were mostly too high, most of all in the magnets Fe and FeSn, at 1.7 and 2.6 times the measured."}, "notes": ["BoltzTraP2 interpolated the bands from 702 irreducible k-points. The sums over the Fermi surface are at 300 K, without spin–orbit coupling. The plasma frequency is Drude's, unscreened. All electrons are taken to have one mean free path λ, which isn't calculated. Correlations that make electrons heavier are left out."], "values": {"plasma_frequency_eV": 5.16, "rms_fermi_velocity_1e5_m_per_s": 6.67, "resistivity_times_mean_free_path_1e-16_ohm_m2": 12.7, "lowest_plasma_frequency_eV": 3.21, "highest_plasma_frequency_eV": 5.9, "resistivity_times_mean_free_path_along_best_axis_1e-16_ohm_m2": 9.43, "resistivity_times_mean_free_path_along_worst_axis_1e-16_ohm_m2": 40.1}, "structure": {"cell": {"a": 4.264, "c": 10.327}, "sites": [["Ca", "2g", 0, 0.5, 0.2516], ["Pd", "1a", 0, 0, 0], ["Pd", "2g", 0, 0.5, 0.6328], ["Pt", "1b", 0.5, 0.5, 0], ["Ge", "1c", 0.5, 0.5, 0.5], ["Ge", "1d", 0, 0, 0.5], ["Ge", "2g", 0, 0.5, 0.8717]], "relaxed_in": "r²SCAN", "starting_structure": "a calculated one from the Alexandria database"}, "ground_state": {"method": "r²SCAN", "program": "dft", "energy_above_hull_meV_per_atom": 35, "magnetic_order": "none"}, "notes_on_the_results": {"notes": ["The plasma frequency is 5.90 eV in the ab plane and 3.21 along c, with a root mean square of 5.16. On their own k-mesh, these sums have 0.43 states per eV and atom at the Fermi level.", "The resistivity times λ is 9.43 × 10⁻¹⁶ Ω m² in the ab plane and 40.1 along c, with a harmonic mean of 12.7."]}, "run_times": {"this_property": ["r²SCAN single point with band energies (10 atoms, 256 k-points, bands at 50 k-points): 34 s on 4 vCPUs (AMD EPYC).", "r²SCAN single point with band energies, 6 runs (10 atoms, 256 k-points): from 15 s (bands at 126 k-points) to 34 s (bands at 320 k-points) on 16 vCPUs (AMD EPYC), summing to 2.6 min.", "BoltzTraP2, band interpolation and Boltzmann transport, 4 runs (10 atoms, 7 bands): from 6 s (50 irreducible k-points) to 10 s (702 irreducible k-points) on 4 vCPUs (AMD EPYC), summing to 30 s.", "Together these used 47 vCPU-minutes."]}}